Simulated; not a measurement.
{"formula": "Ge4SeS3", "space_group": "P-1", "property": "a dopant's or impurity's charge states, levels and formation energy", "of": {"defect": "Mo on Ge's site", "site": ["Ge", "2i", 0.3783, 0.2491, 0.8775]}, "series": ["Guests on Ge's site in Ge4SeS3 (P-1)", "Mo on Ge's site in different crystals"], "results": {"r²SCAN+rVV10": {"method": {"name": "r²SCAN+rVV10 supercell at one k-point, searched from several starting structures in PBEsol, corrected for its size, and set against HSE06's band edges, with the energies of the states that are stable or nearly so from a larger supercell of 144 atoms at four k-points", "program": "VASP 6.6.1 for the supercells and the alignment of the band edges, and our DFT code for the host's permittivities, gap in HSE06 and competing phases, with our own scripts for the search, the relaxations and the size correction", "known_error": "As it's run here, against 33 measured levels of 4d and 5d metals on a site (21 in Si or Ge), this method was 0.18 eV off on average, or 14% of the gap (35% at worst), and mostly too high, where guessing mid-gap is 26% off. Any that it didn't find in the gap (5) count as at its edge. That passed our mark. The tests of the method as it's run here weren't blind: the calculation, and our rules for which values count, were refined after results on those cases had been seen, though nothing was fitted to them. Formation energies were checked only for 8 interstitial 3d metals in Si, and were 0.43 eV (16%) from measured ones on average, and mostly too low.", "formation_energies": "They are VASP's, all lowered by 0.02 eV, which is our DFT code's difference from it on single points at a charge of 0, each with its own elements. That is because VASP's PAW files here are lighter."}, "values": {"host_band_gap_in_HSE06_eV": 1.62, "stable_charges": [1, 0, -1, -2], "transition_levels": [{"charges": "+1/0", "above_valence_band_eV": 0.71, "below_conduction_band_eV": 0.9}, {"charges": "0/-1", "above_valence_band_eV": 1.03, "below_conduction_band_eV": 0.59}, {"charges": "-1/-2", "above_valence_band_eV": 1.23, "below_conduction_band_eV": 0.39}], "formation_energy_with_fermi_level_at_valence_band_top_eV": {"+1": 1.92, "0": 2.63, "-1": 3.66, "-2": 4.89}, "formation_energy_with_fermi_level_in_mid_gap_eV": 2.63, "growth_for_these_energies": {"favours_the_defect": "most", "chemical_potentials_from_elements_at_0_K_eV": {"Mo": -1.78, "Ge": 0.0}, "in_equilibrium_with": ["the phases into which the crystal would decompose, in its place", "solid GeS₂ from the Materials Project", "solid MoS₂ from the Materials Project"]}, "unpaired_electrons": {"+1": 3, "0": 2, "-1": 1, "-2": 0}, "capture_of_a_carrier": {"check_of_the_relaxation_energy": {"method": "r²SCAN+rVV10 in VASP, on its own structures, corrected for each cell's size", "in_the_first_supercell_at_one_k_point_eV": 0.26, "in_144_atoms_with_four_k_points_eV": 0.23}, "charge_before": 1, "captures": "electron", "zero_phonon_line_eV": 0.9, "relaxation_energy_eV": 0.26, "mean_phonon_energy_meV": 24, "huang_rhys_factor": 10.6, "classical_barrier_to_nonradiative_capture_eV": 0.41, "emission_peak_if_radiative_eV": 0.65, "emission_width_at_300_K_eV": 0.28}}, "bader_charges": {"method": "Bader's partition of r²SCAN+rVV10's density in our DFT code, on VASP's structures and spins, in units of e. They are usually much smaller than formal charges.", "by_the_cell's_charge": {"+1": {"guest": 1.28, "atom_that_it_replaces": 0.86, "nearest_neighbours": [{"element": "Ge", "count": 2, "mean_charge": 0.77}, {"element": "S", "count": 4, "mean_charge": -0.86, "in_the_perfect_crystal": -0.86}]}, "0": {"guest": 1.09, "atom_that_it_replaces": 0.86, "nearest_neighbours": [{"element": "Ge", "count": 2, "mean_charge": 0.72}, {"element": "S", "count": 4, "mean_charge": -0.88, "in_the_perfect_crystal": -0.86}]}, "−1": {"guest": 0.94, "atom_that_it_replaces": 0.86, "nearest_neighbours": [{"element": "Ge", "count": 2, "mean_charge": 0.65}, {"element": "S", "count": 4, "mean_charge": -0.89, "in_the_perfect_crystal": -0.86}]}, "−2": {"guest": 0.82, "atom_that_it_replaces": 0.86, "nearest_neighbours": [{"element": "Ge", "count": 2, "mean_charge": 0.57}, {"element": "S", "count": 4, "mean_charge": -0.89, "in_the_perfect_crystal": -0.86}]}}}, "second_code": {"method": "Our DFT code repeated the stable states in r²SCAN+rVV10 as single points on VASP's structures and spins, with its own PAW files and its own energies of the elements. It then searched each for a lower electronic state, with the spin free and the atoms held. The structures, the band edges, any change in a larger supercell and any hydrogen-like estimate are taken from the first calculation, so those aren't checked.", "levels_above_valence_band": {"(+1/0)": {"VASP_eV": 0.71, "dft_eV": 0.72, "difference_as_percent_of_the_gap": 0.1}, "(0/−1)": {"VASP_eV": 1.03, "dft_eV": 1.04, "difference_as_percent_of_the_gap": 0.7}, "(−1/−2)": {"VASP_eV": 1.23, "dft_eV": 1.26, "difference_as_percent_of_the_gap": 1.5}}, "formation_energy_from_the_elements_in_mid_gap": {"VASP_eV": 0.87, "dft_eV": 0.85, "difference_as_percent": -2.2}, "search_by_charge": {"+1": "It found no state more than 0.05 eV lower.", "0": "It found no state more than 0.05 eV lower.", "−1": "It found no state more than 0.05 eV lower.", "−2": "It found no state more than 0.05 eV lower."}}, "g0w0": {"method": "Our DFT code ran G₀W₀ from r²SCAN, without spin–orbit coupling, on the host's own cell, with a k-mesh of 3×3×2, and on the defect's closed shells, with the supercell's 64 sites and one k-point. A closed shell's quasiparticle gives the level with the atoms held, and our own code corrects that for the cell's size, taking its charge as a point. VASP's energy of the relaxation that follows is added where an electron leaves, and subtracted where one arrives. A level that takes several electrons at once is the mean of its steps. These levels weren't converged in the cell's size or checked against measurements, and a d or f level can depend strongly on the functional from which G₀W₀ starts.", "host's_gap_eV": 1.77, "levels": {"(−1/−2)": {"r²SCAN+rVV10's_level_as_percent_of_HSE06's_gap": 76, "G₀W₀'s_level_above_its_valence_band_eV": 1.32, "as_percent_of_its_gap": 75, "steps": [{"from_charge": -2, "to_charge": -1, "G₀W₀'s_level_with_the_atoms_held_eV": 1.16, "r²SCAN+rVV10's_relaxation_energy_eV": 0.21, "change_in_a_larger_supercell_eV": -0.05}]}}}}, "HSE06": {"method": {"name": "HSE06 supercell at one k-point, with the atoms relaxed from where r²SCAN+rVV10 left them after a search in PBEsol, and corrected for its size, with r²SCAN+rVV10's changes of energy in a larger supercell of 144 atoms at four k-points", "program": "Our DFT code, after the semilocal runs in VASP 6.6.1, with our own scripts for the search, the relaxations and the size correction", "known_error": "As it's run here, against 33 measured levels of 4d and 5d metals on a site (21 in Si or Ge), this method was 0.12 eV off on average, or 10% of the gap (32% at worst), and mostly too high, where guessing mid-gap is 26% off. Any that it didn't find in the gap (6) count as at its edge. That passed our mark. The tests of the method as it's run here weren't blind: the calculation, and our rules for which values count, were refined after results on those cases had been seen, though nothing was fitted to them."}, "values": {"host_band_gap_eV": 1.64, "stable_charges": [1, 0, -1, -2], "transition_levels": [{"charges": "+1/0", "above_valence_band_eV": 0.78, "below_conduction_band_eV": 0.86}, {"charges": "0/-1", "above_valence_band_eV": 1.17, "below_conduction_band_eV": 0.47}, {"charges": "-1/-2", "above_valence_band_eV": 1.38, "below_conduction_band_eV": 0.26}], "capture_of_a_carrier": {"check_of_the_relaxation_energy": {"method": "r²SCAN+rVV10 in VASP, on its own structures, corrected for each cell's size", "in_the_first_supercell_at_one_k_point_eV": 0.26, "in_144_atoms_with_four_k_points_eV": 0.23}, "charge_before": 1, "captures": "electron", "zero_phonon_line_eV": 0.86, "relaxation_energy_eV": 0.23, "mean_phonon_energy_meV": 26, "huang_rhys_factor": 8.9, "classical_barrier_to_nonradiative_capture_eV": 0.42, "emission_peak_if_radiative_eV": 0.63, "emission_width_at_300_K_eV": 0.27}}}, "DD-RSH-CAM": {"method": {"name": "DD-RSH-CAM supercell at one k-point, with the atoms relaxed from where r²SCAN+rVV10 left them after a search in PBEsol, and corrected for its size, with r²SCAN+rVV10's changes of energy in a larger supercell of 144 atoms at four k-points", "program": "Our DFT code, after the semilocal runs in VASP 6.6.1, with our own scripts for the search, the relaxations and the size correction", "known_error": "As it's run here, against 31 measured levels of 4d and 5d metals on a site (21 in Si or Ge), this method was 0.17 eV off on average, or 13% of the gap (32% at worst), and mostly too high, where guessing mid-gap is 25% off. Any that it didn't find in the gap (6) count as at its edge. That passed our mark. It gave no value for 2 more. The tests of the method as it's run here weren't blind: the calculation, and our rules for which values count, were refined after results on those cases had been seen, though nothing was fitted to them."}, "values": {"host_band_gap_eV": 1.57, "stable_charges": [1, 0, -1, -2], "transition_levels": [{"charges": "+1/0", "above_valence_band_eV": 0.83, "below_conduction_band_eV": 0.74}, {"charges": "0/-1", "above_valence_band_eV": 1.21, "below_conduction_band_eV": 0.36}, {"charges": "-1/-2", "above_valence_band_eV": 1.41, "below_conduction_band_eV": 0.17}], "capture_of_a_carrier": {"check_of_the_relaxation_energy": {"method": "r²SCAN+rVV10 in VASP, on its own structures, corrected for each cell's size", "in_the_first_supercell_at_one_k_point_eV": 0.29, "in_144_atoms_with_four_k_points_eV": 0.27}, "charge_before": 0, "captures": "hole", "zero_phonon_line_eV": 0.83, "relaxation_energy_eV": 0.26, "mean_phonon_energy_meV": 27, "huang_rhys_factor": 9.5, "classical_barrier_to_nonradiative_capture_eV": 0.32, "emission_peak_if_radiative_eV": 0.57, "emission_width_at_300_K_eV": 0.28}}}}, "formation_energy_from_the_elements_in_mid_gap": {"about": "The guest comes from its element at 0 K, and any atom that it replaces returns to its own, so no compound limits their chemical potentials. The Fermi level is in the middle of HSE06's gap, and each method has its own lowest charge there. The elements have r²SCAN's structures and magnetic orders in each method, but for weak moments and moves worth under 0.05 eV, and any change that r²SCAN found in a larger supercell is added in each. Unless it's noted otherwise, the r²SCAN and rev-vdW-DF2 values are VASP's, shifted by our DFT code's difference from it on single points in r²SCAN. The HSE06 value comes from the same code and supercells as its levels, with no dispersion forces. The rev-vdW-DF2 value comes from single points in VASP on r²SCAN's structures and spins, at each charge within 0.5 eV of the lowest in r²SCAN. HSE06's and rev-vdW-DF2's formation energies haven't been checked against measurements. HSE06's value rests on elemental Mo, and a hybrid is poorly suited to a metal with partly filled d bands.", "r²SCAN+rVV10": {"program": "VASP, shifted towards our DFT code", "charge": 0, "energy_eV": 0.85}, "HSE06": {"program": "our DFT code", "charge": 0, "energy_eV": 0.67, "by_charge_with_fermi_level_at_valence_band_top_eV": {"+1": -0.11, "0": 0.67, "−1": 1.84, "−2": 3.22}}, "rev-vdW-DF2": {"program": "VASP, shifted towards our DFT code", "charge": 0, "energy_eV": 1.49}, "agreement": {"on_the_sign": "they agree", "spread_eV": 0.82, "spread_as_percent_of_the_mean_size": 82}}, "explaining_quantities": {"about": "These are for the first supercell, and the charges that came out stable, except those whose energy is only an estimate. Each functional relaxes from the last one's structure, and stops once it's predicted to gain under 8 meV more (16 in r²SCAN, after its first step), so distances may be a few hundredths of an Å off its own minimum, or still the last one's. One k-point can split bonds that should be equal, by as much as 6% for a soft centre in a narrow gap, and so a splitting of that size doesn't show a real distortion. A guest's move off its site may be false too. Orbitals are Kohn–Sham ones at the supercell's one k-point, which misses the band edges, and count from that functional's own valence-band top with no correction for the cell's charge, so they aren't transition levels. The nearest atoms needn't all be bonded.", "host_band_edges_on_r²SCAN+rVV10's_structure_with_the_mean_potentials_aligned": {"r²SCAN+rVV10": {"valence_band_top_eV": 0.0, "conduction_band_bottom_eV": 1.24}, "HSE06": {"valence_band_top_eV": -0.19, "conduction_band_bottom_eV": 1.43}}, "host_static_permittivity_in_r²SCAN_principal_values": [16.8, 17.2, 20.9], "r²SCAN+rVV10": {"moments_and_shares": "within VASP's atomic spheres", "nearest_atoms_of_the_replaced_atom_Å": {"S": [2.44, 2.44, 2.45]}, "by_charge": {"+1": {"nearest_atoms_Å": {"S": [2.43, 2.44, 2.52, 2.54], "Ge": [2.93, 2.94]}, "guest_off_its_site_Å": 0.76, "largest_move_of_a_host_atom_Å": 0.71, "the_cell's_moment_μB": 3, "moment_on_the_guest_μB": 2.35, "highest_filled_orbital": {"eV": -0.22, "percent_on_the_guest": 5}, "lowest_empty_orbital": {"eV": 0.89, "percent_on_the_guest": 56}}, "0": {"nearest_atoms_Å": {"S": [2.45, 2.45, 2.5, 2.56], "Ge": [2.74, 2.75]}, "guest_off_its_site_Å": 0.82, "largest_move_of_a_host_atom_Å": 0.74, "the_cell's_moment_μB": 2, "moment_on_the_guest_μB": 1.69, "highest_filled_orbital": {"eV": 0.37, "percent_on_the_guest": 59}, "lowest_empty_orbital": {"eV": 1.03, "percent_on_the_guest": 54}}, "-1": {"nearest_atoms_Å": {"S": [2.44, 2.45, 2.49, 2.57], "Ge": [2.52, 2.67]}, "guest_off_its_site_Å": 0.88, "largest_move_of_a_host_atom_Å": 0.78, "the_cell's_moment_μB": 1, "moment_on_the_guest_μB": 0.95, "highest_filled_orbital": {"eV": 0.48, "percent_on_the_guest": 61}, "lowest_empty_orbital": {"eV": 1.12, "percent_on_the_guest": 57}}, "-2": {"nearest_atoms_Å": {"S": [2.43, 2.49, 2.49, 2.53], "Ge": [2.49, 2.5]}, "guest_off_its_site_Å": 0.86, "largest_move_of_a_host_atom_Å": 0.81, "the_cell's_moment_μB": 0, "highest_filled_orbital": {"eV": 0.56, "percent_on_the_guest": 67}, "lowest_empty_orbital": {"eV": 1.41, "percent_on_the_guest": 15}}}}, "HSE06": {"moments_and_shares": "Hirshfeld's and Voronoi's, in our DFT code", "nearest_atoms_of_the_replaced_atom_Å": {"S": [2.43, 2.44, 2.44]}, "by_charge": {"+1": {"nearest_atoms_Å": {"S": [2.42, 2.43, 2.51, 2.52], "Ge": [2.92, 2.93]}, "guest_off_its_site_Å": 0.77, "largest_move_of_a_host_atom_Å": 0.7, "the_cell's_moment_μB": 3, "moment_on_the_guest_μB": 2.42, "highest_filled_orbital": {"eV": -0.24, "percent_on_the_guest": 2}, "lowest_empty_orbital": {"eV": 1.36, "percent_on_the_guest": 32}}, "0": {"nearest_atoms_Å": {"S": [2.45, 2.45, 2.49, 2.55], "Ge": [2.74, 2.76]}, "guest_off_its_site_Å": 0.84, "largest_move_of_a_host_atom_Å": 0.76, "the_cell's_moment_μB": 2, "moment_on_the_guest_μB": 1.68, "highest_filled_orbital": {"eV": 0.33, "percent_on_the_guest": 46}, "lowest_empty_orbital": {"eV": 1.57, "percent_on_the_guest": 24}}, "-1": {"nearest_atoms_Å": {"S": [2.44, 2.45, 2.48, 2.56], "Ge": [2.51, 2.66]}, "guest_off_its_site_Å": 0.9, "largest_move_of_a_host_atom_Å": 0.8, "the_cell's_moment_μB": 1, "moment_on_the_guest_μB": 0.94, "highest_filled_orbital": {"eV": 0.48, "percent_on_the_guest": 43}, "lowest_empty_orbital": {"eV": 1.69, "percent_on_the_guest": 24}}, "-2": {"nearest_atoms_Å": {"S": [2.43, 2.47, 2.47, 2.51], "Ge": [2.48, 2.49]}, "guest_off_its_site_Å": 0.86, "largest_move_of_a_host_atom_Å": 0.83, "the_cell's_moment_μB": 0, "highest_filled_orbital": {"eV": 0.54, "percent_on_the_guest": 48}, "lowest_empty_orbital": {"eV": 1.83, "percent_on_the_guest": 4}}}}, "DD-RSH-CAM": {"moments_and_shares": "Hirshfeld's and Voronoi's, in our DFT code", "nearest_atoms_of_the_replaced_atom_Å": {"S": [2.44, 2.44, 2.45]}, "by_charge": {"+1": {"nearest_atoms_Å": {"S": [2.42, 2.43, 2.51, 2.52], "Ge": [2.94, 2.95]}, "guest_off_its_site_Å": 0.76, "largest_move_of_a_host_atom_Å": 0.69, "the_cell's_moment_μB": 3, "moment_on_the_guest_μB": 2.47, "highest_filled_orbital": {"eV": -0.24, "percent_on_the_guest": 1}, "lowest_empty_orbital": {"eV": 1.38, "percent_on_the_guest": 26}}, "0": {"nearest_atoms_Å": {"S": [2.44, 2.44, 2.49, 2.55], "Ge": [2.76, 2.78]}, "guest_off_its_site_Å": 0.83, "largest_move_of_a_host_atom_Å": 0.75, "the_cell's_moment_μB": 2, "moment_on_the_guest_μB": 1.77, "highest_filled_orbital": {"eV": 0.39, "percent_on_the_guest": 44}, "lowest_empty_orbital": {"eV": 1.57, "percent_on_the_guest": 20}}, "-1": {"nearest_atoms_Å": {"S": [2.44, 2.44, 2.47, 2.56], "Ge": [2.54, 2.68]}, "guest_off_its_site_Å": 0.89, "largest_move_of_a_host_atom_Å": 0.8, "the_cell's_moment_μB": 1, "moment_on_the_guest_μB": 1.06, "highest_filled_orbital": {"eV": 0.53, "percent_on_the_guest": 41}, "lowest_empty_orbital": {"eV": 1.7, "percent_on_the_guest": 20}}, "-2": {"nearest_atoms_Å": {"S": [2.43, 2.45, 2.46, 2.5], "Ge": [2.49, 2.51]}, "guest_off_its_site_Å": 0.86, "largest_move_of_a_host_atom_Å": 0.83, "the_cell's_moment_μB": 0, "highest_filled_orbital": {"eV": 0.49, "percent_on_the_guest": 47}, "lowest_empty_orbital": {"eV": 1.79, "percent_on_the_guest": 4}}}}}, "structure": {"host": {"relaxed_in": "r²SCAN+rVV10", "relaxed_by": "our DFT code", "cell": {"a": 5.773, "b": 5.773, "c": 11.269, "alpha": 101.96, "beta": 101.63, "gamma": 101.46}, "sites": [["Ge", "2i", 0.1141, 0.2519, 0.1172], ["Ge", "2i", 0.2436, 0.6238, 0.6297], ["Ge", "2i", 0.2426, 0.8629, 0.371], ["Ge", "2i", 0.3783, 0.2491, 0.8775], ["Se", "2i", 0.299, 0.2985, 0.3499], ["S", "2i", 0.1939, 0.2135, 0.657], ["S", "2i", 0.2077, 0.6946, 0.1495], ["S", "2i", 0.2966, 0.8087, 0.8512]], "starting_structure": "an ordered model of a disordered alloy, made by putting other elements into a structure from the Materials Project or the Crystallography Open Database and relaxing it with the learned potential PET-OMat"}, "defect_in_r²SCAN+rVV10": {"supercell_vectors_Å": [[2.353, -11.303, 0.0], [-11.546, -0.059, -0.001], [-3.515, 2.827, -10.665]], "the_16_nearest_atoms_from_the_guest_by_charge_Å": {"+1": [["S", 2.2, 0.63, -0.83], ["S", -0.1, -2.29, -0.82], ["S", -0.72, 0.57, -2.35], ["S", 1.11, -0.93, 2.08], ["Ge", -2.32, -0.32, 1.77], ["Ge", -0.17, 2.3, 1.82], ["Ge", -2.52, -2.67, -0.59], ["Ge", 2.1, 3.08, -0.59], ["S", -1.4, 3.52, -0.92], ["S", -2.5, 2.02, 2.24], ["S", -3.74, 0.67, -0.95], ["Ge", 3.53, -0.45, 1.77], ["Ge", 1.18, -3.41, 1.81], ["Ge", 2.53, 0.28, -3.26], ["Ge", 0.24, -2.57, -3.26], ["Ge", 3.29, -2.64, -0.62]], "0": [["S", 2.2, 0.61, -0.89], ["S", -0.09, -2.28, -0.89], ["S", 1.13, -0.96, 2.01], ["S", -0.73, 0.59, -2.38], ["Ge", -0.19, 2.18, 1.66], ["Ge", -2.21, -0.28, 1.62], ["Ge", -2.44, -2.67, -0.62], ["Ge", 2.11, 2.98, -0.61], ["S", -2.54, 2.03, 2.15], ["S", -1.43, 3.54, -0.98], ["S", -3.76, 0.67, -1.01], ["Ge", 3.55, -0.48, 1.73], ["Ge", 1.2, -3.45, 1.75], ["Ge", 2.52, 0.29, -3.3], ["Ge", 0.24, -2.56, -3.3], ["Ge", 3.27, -2.63, -0.71]], "-1": [["S", 1.12, -1.01, 1.92], ["S", 2.19, 0.62, -0.91], ["S", -0.11, -2.3, -0.95], ["Ge", -0.24, 2.02, 1.5], ["S", -0.74, 0.6, -2.39], ["Ge", -2.17, -0.21, 1.53], ["Ge", -2.45, -2.65, -0.68], ["Ge", 2.06, 2.99, -0.65], ["S", -2.57, 2.05, 2.11], ["Ge", 3.53, -0.5, 1.69], ["S", -3.79, 0.68, -1.07], ["S", -1.49, 3.58, -1.05], ["Ge", 1.21, -3.49, 1.72], ["Ge", 2.46, 0.32, -3.33], ["Ge", 3.21, -2.6, -0.78], ["Ge", 0.16, -2.53, -3.37]], "-2": [["S", 1.2, -0.98, 1.87], ["S", -0.09, -2.31, -0.91], ["Ge", -2.0, -0.19, 1.46], ["S", 2.24, 0.62, -0.9], ["Ge", -0.19, 1.99, 1.51], ["S", -0.73, 0.61, -2.34], ["Ge", -2.42, -2.61, -0.62], ["Ge", 2.07, 2.98, -0.6], ["S", -2.53, 2.06, 2.13], ["S", -1.48, 3.6, -1.03], ["Ge", 3.61, -0.52, 1.72], ["S", -3.82, 0.71, -1.09], ["Ge", 1.26, -3.47, 1.76], ["Ge", 2.45, 0.37, -3.32], ["Ge", 0.16, -2.51, -3.34], ["Ge", 3.22, -2.56, -0.77]]}}}, "notes": {"on all the methods": ["Charges from +4 to −2 were calculated, in a supercell of 64 atoms whose images lie 11.5 Å apart. There, at one mean-value k-point, away from Γ, VASP relaxed 153 defect structures with PBEsol, and then, with r²SCAN+rVV10, the best at each charge that the defect held. A relaxation stops, often at its first step in the second functional, once it is predicted to gain under 4 meV more in the first or 8 meV in the second (16 after its first step), and that gain is counted. One that runs out of steps may have up to 50 meV left. The size correction (after Kumagai and Oba) uses a static permittivity of 17 to 21 by axis. Of the structures in PBEsol, 48 began from random distortions on the reported site, at charges of +1, 0, −1 and −2. Where PBEsol left other forms near the best there, the lowest few were relaxed in r²SCAN+rVV10 too. Last, three in PBEsol began from the best structure of a nearby charge. That stage found no clearly lower state that is counted. Each of three sites of Ge had its own search through the charges. The numbers here are for the site Ge4, on which the defect costs least in r²SCAN+rVV10, to within 0.05 eV, at a charge of 0. Of the four sites that Ge has, only three were calculated.", "The levels on the other sites are only for information, and are from r²SCAN+rVV10's energies in the first supercell, counted from HSE06's valence-band top. On Ge3 it costs 0.50 eV more in mid-gap, and has (+1/0) at 0.83 eV; (0/−1) at 1.10 eV; (−1/−2) at 1.29 eV. On Ge1 it costs 0.02 eV more in mid-gap, and has (+1/0) at 0.75 eV; (0/−1) at 1.03 eV; (−1/−2) at 1.30 eV.", "The charge −1 is stable by only 0.10 eV, which is within this method's error, so it may not be stable at all.", "Only the nearest neighbours are listed, so longer bonds may be left out.", "An element's sites are numbered in the order in which the structure lists them.", "Every value leaves out spin–orbit coupling, which in r²SCAN+rVV10 hardly changes the host's gap.", "The host was relaxed with its symmetry kept. On a coarser k-mesh that both codes took, VASP's gap with the supercell's PAW files differs from our DFT code's in HSE06 by +0.005 eV (+0.3%), and in DD-RSH-CAM by +0.045 eV (+2.9%). The conduction-band bottom is set by our DFT code's gap, so depths below it from VASP's cells would change by as much against VASP's own.", "DD-RSH-CAM's share of exact exchange comes from the electronic permittivity in r²SCAN, and wasn't made self-consistent. Fitted to the screening in the random-phase approximation on r²SCAN's bands, its inverse range is 1.26 Å⁻¹.", "The search can still miss a lower structure. In 91 settled defects of a random sample, twelve further random starting structures at each charge that they held lowered the least energy at some Fermi level by over 0.1 eV in 11, in r²SCAN's first supercell. The median of those falls was 0.4 eV (17% of the gap), and the largest 1.9 eV. Counting unstable charges too, 27 of 424 states fell by over 0.1 eV. This record's values include no such further random structures.", "To scale any error here, 0.1 eV is 6.2% of this crystal's gap in HSE06. The tests and other runs of ours that the methods' notes cite mostly used earlier builds of the programs."], "on r²SCAN+rVV10": ["Aligned by the mean electrostatic potential, HSE06's valence-band top lies 0.19 eV below r²SCAN+rVV10's, and its conduction-band bottom 0.19 eV above r²SCAN+rVV10's, whose gap is 1.24 eV with the supercell's settings. Unless it is said below, a deep level stays put while those edges move, so its depth changes by that edge's shift.", "With r²SCAN+rVV10, VASP also relaxed the states that are stable or nearly so in a larger supercell, of 144 atoms whose images lie 15.3 Å apart, and corrected them likewise. That changed their energies by +0.02 eV at +1, −0.02 eV at 0, −0.04 eV at −1 and −0.09 eV at −2. In that cell they and the perfect crystal were last relaxed with four k-points in place of one, which by itself changed their energies by up to 0.06 eV. The results include those changes, while the structures and the relaxation that follows a capture are the first cell's. Any other charge takes the change of the nearest one that was repeated. Counting from the valence-band top, the first cell alone gave (+1/0) at 0.75 eV; (0/−1) at 1.05 eV; (−1/−2) at 1.28 eV.", "At a charge of +1, with three unpaired electrons and 88% of the atoms' spin on one Mo, it has 4 S at 2.43 to 2.54 Å and 2 Ge at 2.93 Å, where Ge had 3 S at 2.44 Å, and lies 0.8 Å off the site, and one S atom has moved 0.7 Å towards the defect's site. At a charge of 0, with two unpaired electrons and 85% of the atoms' spin on one Mo, it has 4 S at 2.45 to 2.56 Å and 2 Ge at 2.75 Å, where Ge had 3 S at 2.44 Å, and lies 0.8 Å off the site, and one S atom has moved 0.7 Å towards the defect's site. At a charge of −1, with one unpaired electron and 82% of the atoms' spin on one Mo, it has 4 S at 2.44 to 2.57 Å and 2 Ge at 2.52 to 2.67 Å, where Ge had 3 S at 2.44 Å, and lies 0.9 Å off the site, and one S atom has moved 0.8 Å towards the defect's site. At a charge of −2, it has 4 S at 2.43 to 2.53 Å and 2 Ge at 2.49 Å, where Ge had 3 S at 2.44 Å, and lies 0.9 Å off the site, and one S atom has moved 0.8 Å towards the defect's site.", "These energies put the crystal 27 meV per atom above its competing phases of other formulas, which is within the functional's error, so it is taken as level with them, which narrows the chemical potentials' range or fixes them.", "At a charge of +1 the defect can capture an electron from the conduction-band bottom, which frees 0.90 eV. The atoms then move, by 2.8 amu^½ Å in mass-weighted distance, and give 0.26 eV to phonons, so the emission peaks at 0.65 eV. Of that relaxation, 0.06 eV is the correction for the cell's size, mostly for the ions' polarisation beyond it. The motion and its forces are only those within the cell. By the forces that set off that motion, the phonons' mean energy is 24 meV, and so the Huang–Rhys factor is 11. That makes the band 0.19 eV wide at half its height in the cold, and 0.28 eV at 300 K. The two states' parabolas cross 0.41 eV up, which is the classical barrier to capture without light. Any error in HSE06's gap passes into these energies. Stiff modes rule the phonons' mean energy, so the Huang–Rhys factor is a lower bound. This isn't the light of a transition within Mo's own d or f shells, which wasn't calculated. In our tests of an earlier version of this method in GaN, emission peaks were 0.15 to 0.9 eV too low, or 4 to 26% of its gap.", "Where Mo has a partly filled d or f shell, its levels are less sure, since r²SCAN misplaces such a shell.", "With the Fermi level at the valence-band top, the formation energy is 3.41 eV at a charge of +4 and 3.09 eV at +3. By these runs those charges are never stable, and in a larger cell the defect may not keep them.", "The chemical potentials rest on energies at 0 K in r²SCAN+rVV10, by our DFT code, of the elements, the host and any competing phases, each relaxed within its symmetry and searched for lower magnetic states in small cells. Those phases were picked from lists of known and predicted crystals by earlier calculations and learned potentials' estimates, so one may have been missed. Unmeasured cells that seem to be only the host with a little of the guest weren't counted.", "The formation energy depends only on the difference between the two chemical potentials, and other pairs may give the same."], "on HSE06": ["Our DFT code then relaxed the perfect cell and six of the defect's structures in HSE06, on the same lattice but without dispersion forces. The perfect cell's atoms moved by up to 0.02 Å, which gained 0.02 eV, and the defect's structures were given the same moves beforehand. The valence-band top and the gap of 1.64 eV are HSE06's by our DFT code for the crystal's own cell, whose atoms were relaxed likewise, but on a k-mesh and with its symmetry kept. That widened the gap by 0.02 eV.", "At each structure's end our DFT code searched for a lower electronic state, with the net spin free. The atoms were held in that search, so it can miss a state that is lower only once they have moved. For the states that count it found none more than 0.03 eV lower.", "With r²SCAN+rVV10, VASP also relaxed the states that are stable or nearly so in a larger supercell, of 144 atoms whose images lie 15.3 Å apart, and corrected them likewise. That changed their energies by +0.02 eV at +1, −0.02 eV at 0, −0.04 eV at −1 and −0.09 eV at −2. In that cell they and the perfect crystal were last relaxed with four k-points in place of one, which by itself changed their energies by up to 0.06 eV. HSE06 wasn't run in that cell, and its energies at those charges are given the same changes. Any other charge takes the change of the nearest one that was repeated.", "As the Fermi level rises through the gap, the defect's charge goes from +1 to 0, then −1, then −2. (+1/0) lies 0.78 eV above the valence-band top and 0.86 eV below the conduction-band bottom. (0/−1) lies 1.17 eV above the valence-band top and 0.47 eV below the conduction-band bottom. (−1/−2) lies 1.38 eV above the valence-band top and 0.26 eV below the conduction-band bottom.", "Counting from the valence-band top, the study from r²SCAN+rVV10's energies, in HSE06's gap of 1.62 eV on r²SCAN's structure, has (+1/0) at 0.72 eV; (0/−1) at 1.03 eV; (−1/−2) at 1.23 eV.", "At a charge of +1, with three unpaired electrons and 80% of the atoms' spin on one Mo, it has 4 S at 2.42 to 2.52 Å and 2 Ge at 2.93 Å, where Ge had 3 S at 2.43 Å, and lies 0.8 Å off the site, and one S atom has moved 0.7 Å towards the defect's site. At a charge of 0, with two unpaired electrons and 80% of the atoms' spin on one Mo, it has 4 S at 2.45 to 2.55 Å and 2 Ge at 2.75 Å, where Ge had 3 S at 2.43 Å, and lies 0.8 Å off the site, and one S atom has moved 0.8 Å towards the defect's site. At a charge of −1, with one unpaired electron and 75% of the atoms' spin on one Mo, it has 4 S at 2.44 to 2.56 Å and 2 Ge at 2.51 to 2.66 Å, where Ge had 3 S at 2.43 Å, and lies 0.9 Å off the site, and one S atom has moved 0.8 Å towards the defect's site. At a charge of −2, it has 4 S at 2.43 to 2.51 Å and 2 Ge at 2.48 Å, where Ge had 3 S at 2.43 Å, and lies 0.9 Å off the site, and one S atom has moved 0.8 Å towards the defect's site.", "In HSE06 some of the charge is in a band at a charge of +3, so that state is left out.", "The defect's own relaxation in HSE06 gained 0.04 eV at +4, 0.03 eV at +1, 0.02 eV at 0, 0.02 eV at −1 and 0.03 eV at −2.", "At a charge of +1 the defect can capture an electron from the conduction-band bottom, which frees 0.86 eV. The atoms then move, by 2.5 amu^½ Å in mass-weighted distance, and give 0.23 eV to phonons, so the emission peaks at 0.63 eV. Of that relaxation, 0.06 eV is the correction for the cell's size, mostly for the ions' polarisation beyond it. The motion and its forces are only those within the cell. By the forces that set off that motion, the phonons' mean energy is 26 meV, and so the Huang–Rhys factor is 8.9. That makes the band 0.18 eV wide at half its height in the cold, and 0.27 eV at 300 K. The two states' parabolas cross 0.42 eV up, which is the classical barrier to capture without light. Any error in HSE06's gap passes into these energies. Stiff modes rule the phonons' mean energy, so the Huang–Rhys factor is a lower bound. This isn't the light of a transition within Mo's own d or f shells, which wasn't calculated. This hybrid's light, as it's calculated here, wasn't checked against measurement.", "Where Mo has a partly filled d or f shell, its levels are less sure, since its starting structures and spins come from semilocal functionals, and a hybrid too can misplace such a shell. That near the conduction-band bottom, and at so high a charge, (−1/−2) may not lie in the gap at all, given the error of the correction for the cell's size."], "on DD-RSH-CAM": ["Our DFT code then relaxed the perfect cell and six of the defect's structures in DD-RSH-CAM, on the same lattice but without dispersion forces. The perfect cell's atoms moved by up to 0.01 Å, which gained 0.01 eV, and the defect's structures were given the same moves beforehand. The valence-band top and the gap of 1.57 eV are DD-RSH-CAM's by our DFT code for the crystal's own cell, whose atoms were relaxed likewise, but on a k-mesh and with its symmetry kept. That widened the gap by 0.01 eV. DD-RSH-CAM's share of exact exchange falls from 100% at short range to 9% at long range, which is the inverse of the crystal's electronic permittivity, and is half way between at 0.4 Å.", "At each structure's end our DFT code searched for a lower electronic state, with the net spin free. The atoms were held in that search, so it can miss a state that is lower only once they have moved. At a charge of +4 it found a state 0.04 eV lower, with a net moment of 0.0 μB, which isn't counted, since a carrier is in a band or a wide orbital there, which gains too much by exchange with itself in so small a cell.", "With r²SCAN+rVV10, VASP also relaxed the states that are stable or nearly so in a larger supercell, of 144 atoms whose images lie 15.3 Å apart, and corrected them likewise. That changed their energies by +0.02 eV at +1, −0.02 eV at 0, −0.04 eV at −1 and −0.09 eV at −2. In that cell they and the perfect crystal were last relaxed with four k-points in place of one, which by itself changed their energies by up to 0.06 eV. DD-RSH-CAM wasn't run in that cell, and its energies at those charges are given the same changes. Any other charge takes the change of the nearest one that was repeated.", "As the Fermi level rises through the gap, the defect's charge goes from +1 to 0, then −1, then −2. (+1/0) lies 0.83 eV above the valence-band top and 0.74 eV below the conduction-band bottom. (0/−1) lies 1.21 eV above the valence-band top and 0.36 eV below the conduction-band bottom. (−1/−2) lies 1.41 eV above the valence-band top and 0.17 eV below the conduction-band bottom.", "Counting from the valence-band top, the study from r²SCAN+rVV10's energies, in HSE06's gap of 1.6 eV, has (+1/0) at 0.72 eV; (0/−1) at 1.03 eV; (−1/−2) at 1.23 eV. That puts (+1/0) 0.90 eV, (0/−1) 0.59 eV and (−1/−2) 0.38 eV below HSE06's conduction-band bottom.", "At a charge of +1, with three unpaired electrons and 81% of the atoms' spin on one Mo, it has 4 S at 2.42 to 2.52 Å and 2 Ge at 2.94 Å, where Ge had 3 S at 2.44 Å, and lies 0.8 Å off the site. At a charge of 0, with two unpaired electrons and 81% of the atoms' spin on one Mo, it has 4 S at 2.44 to 2.55 Å and 2 Ge at 2.77 Å, where Ge had 3 S at 2.44 Å, and lies 0.8 Å off the site, and one S atom has moved 0.7 Å towards the defect's site. At a charge of −1, with one unpaired electron and 73% of the atoms' spin on one Mo, it has 4 S at 2.44 to 2.56 Å and 2 Ge at 2.54 to 2.68 Å, where Ge had 3 S at 2.44 Å, and lies 0.9 Å off the site, and one S atom has moved 0.8 Å towards the defect's site. At a charge of −2, it has 4 S at 2.43 to 2.50 Å and 2 Ge at 2.50 Å, where Ge had 3 S at 2.44 Å, and lies 0.9 Å off the site, and one S atom has moved 0.8 Å towards the defect's site.", "In DD-RSH-CAM some of the charge is in a band at a charge of +3, so that state is left out.", "The defect's own relaxation in DD-RSH-CAM gained 0.04 eV at +4, 0.03 eV at +1, 0.02 eV at 0, 0.02 eV at −1 and 0.03 eV at −2.", "At a charge of 0 the defect can capture a hole from the valence-band top, which frees 0.83 eV. The atoms then move, by 2.5 amu^½ Å in mass-weighted distance, and give 0.26 eV to phonons, so the emission peaks at 0.57 eV. Of that relaxation, 0.06 eV is the correction for the cell's size, mostly for the ions' polarisation beyond it. The motion and its forces are only those within the cell. By the forces that set off that motion, the phonons' mean energy is 27 meV, and so the Huang–Rhys factor is 9.5. That makes the band 0.20 eV wide at half its height in the cold, and 0.28 eV at 300 K. The two states' parabolas cross 0.32 eV up, which is the classical barrier to capture without light. Any error in DD-RSH-CAM's gap passes into these energies. Stiff modes rule the phonons' mean energy, so the Huang–Rhys factor is a lower bound. This isn't the light of a transition within Mo's own d or f shells, which wasn't calculated. This hybrid's light, as it's calculated here, wasn't checked against measurement.", "Where Mo has a partly filled d or f shell, its levels are less sure, since its starting structures and spins come from semilocal functionals, and a hybrid too can misplace such a shell. That near the conduction-band bottom, and at so high a charge, (−1/−2) may not lie in the gap at all, given the error of the correction for the cell's size."]}, "run_times": ["HSE06 single point, with a search for lower states, in our DFT code, 2 runs (64 atoms): 176 to 395 s each on 8 vCPUs (AMD EPYC).", "HSE06 relaxation, with a search for lower states, in our DFT code, 7 runs (64 atoms): 109 to 1,482 s each on 8 vCPUs (AMD EPYC, Intel Xeon).", "HSE06 band edges of the host in our DFT code, 2 runs (16 atoms): 18 to 26 s each on 16 vCPUs (AMD EPYC).", "HSE06 relaxation of the host's own cell in our DFT code (16 atoms): 64 s on 8 vCPUs (Intel Xeon).", "DD-RSH-CAM single point, with a search for lower states, in our DFT code, 2 runs (64 atoms): 297 to 337 s each on 8 vCPUs (AMD EPYC).", "DD-RSH-CAM relaxation, with a search for lower states, in our DFT code, 7 runs (64 atoms): 144 to 2,457 s each on 8 vCPUs (AMD EPYC, Intel Xeon).", "DD-RSH-CAM band edges of the host in our DFT code, 2 runs (16 atoms): 22 to 32 s each on 16 vCPUs (AMD EPYC).", "DD-RSH-CAM relaxation of the host's own cell in our DFT code (16 atoms): 215 s on 8 vCPUs (Intel Xeon).", "HSE06 single point of a reference in our DFT code, 2 runs (1 to 2 atoms): 11 to 16 s each on 8 vCPUs (AMD EPYC).", "r²SCAN+rVV10 single point, with a search for lower states, in our DFT code, 5 runs (64 atoms): 70 to 146 s each on 8 vCPUs (AMD EPYC, Intel Xeon).", "r²SCAN+rVV10 single point of a reference in our DFT code, 2 runs (1 to 2 atoms): 3 to 4 s each on 8 vCPUs (AMD EPYC).", "G₀W₀ of the host in our DFT code (16 atoms): 107 s on 16 vCPUs (Intel Xeon).", "G₀W₀ of a doped supercell in our DFT code (64 atoms): 170 s on 16 vCPUs (Intel Xeon)."]}